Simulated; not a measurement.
{"formula": "K2TcN3", "space_group": "Cmcm", "property": "orbital make-up of the electronic states", "method": {"name": "r²SCAN, with Löwdin's projections of the states", "program": "our DFT code", "known_error": "In our tests on 61 crystals, our DFT code and VASP agreed within 0.05 eV on a centre and 1 point on a share nine times in ten, but another choice of orbitals often changes a share by 10 to 60% of itself, and typically moves a centre by 0.1 eV, or by 0.3 for an early metal's d and 0.7 for a metal's p."}, "notes": ["Our DFT code projects the states on free atoms' orbitals, made orthogonal by Löwdin's method, and our own script averages over energy, so counts and shares are approximate.", "A shell's centre is the mean energy of the middle 80% of its filled states, over all its element's atoms, and its marks are the means around their 10% and 90% points. Its count includes its share of the bonds, so a formally empty shell has one too.", "What a shell has below the lowest energy that is counted, as in the 2s bands of N, O and F, is left out, so its count can be short.", "Energies are from the valence-band top, and states are counted down to −12 eV, or −17 for K 3p. A shell may have gaps between its marks, so its centre is a mean and needn't be a level. Weight in a distant band can pull a mark far out, and the centre too.", "The shares of the highest filled and the lowest empty state are means over any states that are degenerate with them. Those within 0.3 eV can differ, since a flatter band nearby can outweigh that state.", "The rest of the states lies in shells that aren't named, such as most elements' outer s, or in no orbital, as between the atoms. Most metals' empty p shells aren't projected on, so their neighbours' counts and shares take in part of that weight."], "structure": {"cell": {"a": 11.836, "b": 6.79, "c": 5.977}, "sites": [["K", "8g", 0.1516, 0.2879, 0.25], ["Tc", "4c", 0, 0.8345, 0.25], ["N", "4a", 0, 0, 0], ["N", "8g", 0.1201, 0.6886, 0.25]], "relaxed_in": "r²SCAN", "starting_structure": "a calculated one from the Alexandria database"}, "values": {"filled_shells": {"K 3p": {"electrons_per_atom": 6.0, "centre_eV": -13.23, "lower_mark_eV": -13.8, "upper_mark_eV": -12.7}, "Tc 4d": {"electrons_per_atom": 4.6, "centre_eV": -4.22, "lower_mark_eV": -5.5, "upper_mark_eV": -3.0}, "N 2p": {"electrons_per_atom": 4.1, "centre_eV": -2.16, "lower_mark_eV": -4.9, "upper_mark_eV": -0.2}}, "shares_within_0.3_eV_of_the_valence_band_top_percent": {"N 2p": 97, "the rest": 3}, "shares_within_0.3_eV_of_the_conduction_band_bottom_percent": {"Tc 4d": 45, "N 2p": 42, "the rest": 12}, "shares_of_the_highest_filled_state_percent": {"N 2p": 96, "the rest": 4}, "shares_of_the_lowest_empty_state_percent": {"Tc 4d": 46, "N 2p": 38, "the rest": 15}}, "ground_state": {"method": "r²SCAN", "program": "our DFT code", "energy_above_hull_meV_per_atom": 12, "magnetic_order": "none"}, "notes_on_the_results": {"notes": ["The highest energy at which K 3p holds most of the states is −12.76 eV, with no empty range between that and the next filled states.", "The remaining notes are on the crystal's structure and ground state.", "The crystal's relaxation began in space group Cmc2_1 with 12 atoms in the primitive cell, and ended within 0.03 Å of the higher symmetry of space group Cmcm.", "At its size, the gap in r²SCAN is typically 20 to 40% too narrow, by our tests, and can be under half the real one."]}, "run_times": {"this_property": ["Our DFT code, r²SCAN single point with density of states (12 atoms, 5×5×5 k-mesh, 10×10×10 k-mesh for the density of states): 55 s on 16 vCPUs (Intel Xeon)."]}}